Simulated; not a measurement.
{"formula": "EuSe", "space_group": "Fm-3m", "property": "relaxed structure and ground state", "method": {"name": "r²SCAN", "program": "dft", "in_general": "The crystal is relaxed with density functional theory in a plane-wave PAW code, using r²SCAN, a meta-GGA functional, with spin. DFT starts from a learned potential's guess (PET-MAD or PET-OMat) where that lies near the starting structure, and from the starting structure too where the guess goes far. A few collinear magnetic orders are tried wherever a moment survives, and the relaxation keeps the starting symmetry unless such an order lowers it. All this is at 0 K, for perfectly ordered crystals, without zero-point energy, spin–orbit coupling, a Hubbard U or long-range dispersion forces.", "caveats": ["r²SCAN can make the volume of a compound of divalent Eu 5% too small. It also binds trivalent Eu too weakly, by about 0.6 eV for each Eu atom beyond its usual error, in our test against measurement.", "The ground state's runs didn't search the filling of the open d or f shell, so a state of lower energy, perhaps with a gap, may have been missed."]}, "notes": ["r²SCAN can make the volume of a compound of divalent Eu 5% too small. It also binds trivalent Eu too weakly, by about 0.6 eV for each Eu atom beyond its usual error, in our test against measurement."], "structure": {"cell": {"a": 6.122}, "sites": [["Eu", "4a", 0, 0, 0], ["Se", "4b", 0.5, 0.5, 0.5]], "relaxed_in": "r²SCAN", "starting_structure": "a measured one from the Crystallography Open Database", "before_relaxation": {"space_group": "Fm-3m", "cell": {"a": 6.191}, "sites": [["Eu", "4a", 0, 0, 0], ["Se", "4b", 0.5, 0.5, 0.5]]}}, "values": {"volume_Å3_per_atom": 28.69, "density_g_per_cm3": 6.68, "formation_energy_eV_per_atom": -2.331, "cohesive_energy_eV_per_atom": 4.69, "band_gap_eV": 0.0, "magnetic_order": "ferromagnetic", "net_spin_moment_μB_per_formula_unit": 7.0, "largest_atomic_spin_moment_μB": 6.84}, "measured": ["Measured at an unlisted temperature: a = 6.191 Å (Wyckoff, Crystal Structures, volume 1, 1963; COD 9008634). The relaxed volume is 3.3% smaller."], "notes_on_the_results": {"notes": ["Relaxed EuSe: space group Fm-3m, 2 atoms in the primitive cell, 28.69 Å³ per atom, 6.68 g/cm³", "Neighbours: Eu has 6 Se at 3.06 Å [EuSe₆ octahedron]. Se has 6 Eu at 3.06 Å.", "Formation energy: −2.331 eV per atom, from distorted bcc Eu (space group Cmme, antiferromagnetic in r²SCAN) and trigonal Se (space group P3_121).", "Magnetism: ferromagnetic, with a net moment of 7.00 μB per formula unit (μ₀M = 1.422 T). The pairs that Se bridges at over 140° are Eu–Se–Eu at 6.12 Å (180°). The moments within atomic spheres, whose radii are about 0.4 of each atom's shortest bond and so grow with it, are Eu 6.84, Se −0.07 μB.", "This is the lowest state found from five collinear starts. On the structure relaxed from parallel spins, rougher runs with fewer k-points give the states these energies in meV per Eu, by the share of Eu–Eu pairs that are opposed: parallel, 0; 1/4 at 4.33 Å and half at 6.12 Å, +12.2; half at 4.33 Å and all at 6.12 Å, +21; 2/3 at 4.33 Å and none at 6.12 Å, +23. With each relaxed and with the full k-points, the best other state of short period lies 20 meV per Eu higher. An order that turns over less often, as with two layers up and two down, or unevenly, as with one spin in four, lies closer to parallel spins, at +12.0 meV per Eu with the full k-points, but isn't counted as the best other state. The list leaves out further states, from +25 up.", "Band gap (r²SCAN): none, as the valence and conduction bands overlap, by at least 0.18 eV. The density of states at the Fermi level, averaged over about 0.1 eV, is 0.24 per eV per atom. Its spin polarisation is 98%, in favour of the majority spin. It is a half-metal: the minority spin has a gap of 2.56 eV, with the Fermi level 2.47 eV above the gap's lower edge. But r²SCAN puts europium's filled 4f states too high, which often closes a gap, and makes what is said of the two spins unreliable. The electrons here nearly fill whole bands, so the real crystal may well be a semiconductor."], "on_the_method": {"caveats": ["The density of states at the Fermi level, averaged over about 0.1 eV, is 0.24 per eV per atom. Its spin polarisation is 98%, in favour of the majority spin. It is a half-metal: the minority spin has a gap of 2.56 eV, with the Fermi level 2.47 eV above the gap's lower edge. But r²SCAN puts europium's filled 4f states too high, which often closes a gap, and makes what is said of the two spins unreliable."]}}, "run_times": {"this_calculation": ["r²SCAN single point, 6 runs (spin-polarised): from 3 s (2 atoms, 6×6×6 k-mesh) to 50 s (8 atoms, 256 k-points, light settings) on 4 vCPUs (Intel Xeon), summing to 1.9 min.", "r²SCAN single point (8 atoms, 1,024 k-points, spin-polarised): 32 s on 16 vCPUs (Intel Xeon).", "r²SCAN relaxation, 3 runs (2 atoms, spin-polarised): from 27 s (12×12×12 k-mesh, 4 steps) to 38 s (15×15×15 k-mesh, 3 steps) on 4 vCPUs (Intel Xeon), summing to 96 s.", "r²SCAN relaxation (4 atoms, 2,048 k-points, spin-polarised, 4 steps): 49 s on 16 vCPUs (Intel Xeon).", "r²SCAN single point with band energies, 4 runs (2 atoms, 16×16×16 k-mesh, spin-polarised): from 15 s (bands at 3 k-points) to 25 s (bands at 413 k-points) on 4 vCPUs (Intel Xeon), summing to 73 s.", "Together these used 40 vCPU-minutes."]}}